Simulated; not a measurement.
{"series": "recombinative desorption, as the cover of the other sites changes (reaction: H* + H* → H₂(g); crystal: Si₀.₅Ge₀.₅; face: (001)-2×1; strain: that of growth on Si; at the two atoms of one dimer (Si–H and Si–H))", "what_changes": "the cover of the other sites", "about": "These values are gathered from the members' own records, and the series may have further members that aren't given here. A pair of members is compared in the methods that have both. The methods disagree on it if two put it in opposite orders, each by more than any stated margin, and it's otherwise too close to tell if one is within that margin. Signs are counted likewise. A percentage is null where the mean size is within the margin. Agreement between methods doesn't show that they're right.", "quantities": [{"quantity": "the barrier from the lowest earlier minimum on the surface to the saddle, in eV", "methods_and_checks": [{"for": ["H"], "about": "Plane-wave PAW DFT on slabs in the DFT code, with no zero-point terms. A learned potential proposed the structures, r²SCAN+rVV10 converged them, and any other method is a single point on those. This sort of step missed our check against measurements. Against 6 measured barriers to the desorption of H₂ from Si, Ge and diamond, and of HCl and HBr from Ge, with zero-point terms added and the lowest of our mechanisms for each, r²SCAN+rVV10 was off by 0.33 eV on average (15% of their mean size), and too high in 4. On the same structures the error was 0.34 eV (15%) in HSE06-D3(BJ), 0.43 eV (19%) in rev-vdW-DF2, 0.49 eV (21%) in RPBE. Of 8 differences over 0.3 eV between those cases, r²SCAN+rVV10 had the right sign in 8, and was off by 0.63 eV (39%) on average. Most of the references rest on desorption peaks with an assumed prefactor, and are uncertain by about 15%. The largest misses, on diamond, are each for one mechanism. RPBE has no dispersion term, so can put a state that dispersion binds, as it does a large adsorbed molecule, far too high. The methods' agreement is therefore also counted without it. A value “on a cluster” is a hybrid's on the slab, corrected to the named method on a cluster that is cut from it, and so isn't independent of that hybrid's."}, {"for": ["none"], "about": "Plane-wave PAW DFT on slabs in the DFT code, with no zero-point terms. A learned potential proposed the structures, r²SCAN+rVV10 converged them, and any other method is a single point on those. This sort of step missed our check against measurements. Against 6 measured barriers to the desorption of H₂ from Si, Ge and diamond, and of HCl and HBr from Ge, with zero-point terms added and the lowest of our mechanisms for each, r²SCAN+rVV10 was off by 0.33 eV on average (15% of their mean size), and too high in 4. On the same structures the error was 0.34 eV (15%) in HSE06-D3(BJ), 0.43 eV (19%) in rev-vdW-DF2, 0.49 eV (21%) in RPBE. Of 8 differences over 0.3 eV between those cases, r²SCAN+rVV10 had the right sign in 8, and was off by 0.63 eV (39%) on average. Most of the references rest on desorption peaks with an assumed prefactor, and are uncertain by about 15%. The largest misses, on diamond, are each for one mechanism. RPBE has no dispersion term, so can put a state that dispersion binds, as it does a large adsorbed molecule, far too high. The methods' agreement is therefore also counted without it."}], "members": [{"member": "H", "r²SCAN+rVV10": 2.67, "CCSD(T) on a cluster": 2.93, "HSE06-D3(BJ)": 2.64, "rev-vdW-DF2": 2.48, "RPBE": 2.49, "ωB97M-V": 2.93}, {"member": "none", "r²SCAN+rVV10": 2.47, "HSE06-D3(BJ)": 2.42, "rev-vdW-DF2": 2.29, "RPBE": 2.3}], "agreement": {"margin": 0.03, "all methods but CCSD(T) on a cluster and RPBE": {"on_each_member's_sign": {"agree": 2, "disagree": 0}, "on_each_pair's_order": {"agree": 1, "disagree": 0}}, "all methods": {"on_each_member's_sign": {"agree": 2, "disagree": 0}, "on_each_pair's_order": {"agree": 1, "disagree": 0}}, "HSE06-D3(BJ) against r²SCAN+rVV10": {"on_each_member's_sign": {"agree": 2, "disagree": 0}, "on_each_pair's_order": {"agree": 1, "disagree": 0}, "mean_difference": -0.04, "mean_absolute_difference_as_percent_of_the_mean_size": 1.6, "mean_absolute_difference_in_changes_between_members_as_percent_of_their_mean_size": 10.0}, "rev-vdW-DF2 against r²SCAN+rVV10": {"on_each_member's_sign": {"agree": 2, "disagree": 0}, "on_each_pair's_order": {"agree": 1, "disagree": 0}, "mean_difference": -0.185, "mean_absolute_difference_as_percent_of_the_mean_size": 7.2, "mean_absolute_difference_in_changes_between_members_as_percent_of_their_mean_size": 5.0}, "RPBE against r²SCAN+rVV10": {"on_each_member's_sign": {"agree": 2, "disagree": 0}, "on_each_pair's_order": {"agree": 1, "disagree": 0}, "mean_difference": -0.175, "mean_absolute_difference_as_percent_of_the_mean_size": 6.8, "mean_absolute_difference_in_changes_between_members_as_percent_of_their_mean_size": 5.0}}}, {"quantity": "the largest rise on the whole way from the reactants to the products, any desorption included, in eV", "methods_and_checks": [{"for": ["H"], "about": "Plane-wave PAW DFT on slabs in the DFT code, with no zero-point terms. A learned potential proposed the structures, r²SCAN+rVV10 converged them, and any other method is a single point on those. This sort of step missed our check against measurements. Against 6 measured barriers to the desorption of H₂ from Si, Ge and diamond, and of HCl and HBr from Ge, with zero-point terms added and the lowest of our mechanisms for each, r²SCAN+rVV10 was off by 0.33 eV on average (15% of their mean size), and too high in 4. On the same structures the error was 0.34 eV (15%) in HSE06-D3(BJ), 0.43 eV (19%) in rev-vdW-DF2, 0.49 eV (21%) in RPBE. Of 8 differences over 0.3 eV between those cases, r²SCAN+rVV10 had the right sign in 8, and was off by 0.63 eV (39%) on average. Most of the references rest on desorption peaks with an assumed prefactor, and are uncertain by about 15%. The largest misses, on diamond, are each for one mechanism. RPBE has no dispersion term, so can put a state that dispersion binds, as it does a large adsorbed molecule, far too high. The methods' agreement is therefore also counted without it. A value “on a cluster” is a hybrid's on the slab, corrected to the named method on a cluster that is cut from it, and so isn't independent of that hybrid's."}, {"for": ["none"], "about": "Plane-wave PAW DFT on slabs in the DFT code, with no zero-point terms. A learned potential proposed the structures, r²SCAN+rVV10 converged them, and any other method is a single point on those. This sort of step missed our check against measurements. Against 6 measured barriers to the desorption of H₂ from Si, Ge and diamond, and of HCl and HBr from Ge, with zero-point terms added and the lowest of our mechanisms for each, r²SCAN+rVV10 was off by 0.33 eV on average (15% of their mean size), and too high in 4. On the same structures the error was 0.34 eV (15%) in HSE06-D3(BJ), 0.43 eV (19%) in rev-vdW-DF2, 0.49 eV (21%) in RPBE. Of 8 differences over 0.3 eV between those cases, r²SCAN+rVV10 had the right sign in 8, and was off by 0.63 eV (39%) on average. Most of the references rest on desorption peaks with an assumed prefactor, and are uncertain by about 15%. The largest misses, on diamond, are each for one mechanism. RPBE has no dispersion term, so can put a state that dispersion binds, as it does a large adsorbed molecule, far too high. The methods' agreement is therefore also counted without it."}], "members": [{"member": "H", "r²SCAN+rVV10": 2.67, "CCSD(T) on a cluster": 2.93, "HSE06-D3(BJ)": 2.64, "rev-vdW-DF2": 2.48, "RPBE": 2.49, "ωB97M-V": 2.93}, {"member": "none", "r²SCAN+rVV10": 2.47, "HSE06-D3(BJ)": 2.42, "rev-vdW-DF2": 2.29, "RPBE": 2.3}], "agreement": {"margin": 0.03, "all methods but CCSD(T) on a cluster and RPBE": {"on_each_member's_sign": {"agree": 2, "disagree": 0}, "on_each_pair's_order": {"agree": 1, "disagree": 0}}, "all methods": {"on_each_member's_sign": {"agree": 2, "disagree": 0}, "on_each_pair's_order": {"agree": 1, "disagree": 0}}, "HSE06-D3(BJ) against r²SCAN+rVV10": {"on_each_member's_sign": {"agree": 2, "disagree": 0}, "on_each_pair's_order": {"agree": 1, "disagree": 0}, "mean_difference": -0.04, "mean_absolute_difference_as_percent_of_the_mean_size": 1.6, "mean_absolute_difference_in_changes_between_members_as_percent_of_their_mean_size": 10.0}, "rev-vdW-DF2 against r²SCAN+rVV10": {"on_each_member's_sign": {"agree": 2, "disagree": 0}, "on_each_pair's_order": {"agree": 1, "disagree": 0}, "mean_difference": -0.185, "mean_absolute_difference_as_percent_of_the_mean_size": 7.2, "mean_absolute_difference_in_changes_between_members_as_percent_of_their_mean_size": 5.0}, "RPBE against r²SCAN+rVV10": {"on_each_member's_sign": {"agree": 2, "disagree": 0}, "on_each_pair's_order": {"agree": 1, "disagree": 0}, "mean_difference": -0.175, "mean_absolute_difference_as_percent_of_the_mean_size": 6.8, "mean_absolute_difference_in_changes_between_members_as_percent_of_their_mean_size": 5.0}}}, {"quantity": "the reaction energy, in eV", "methods_and_checks": [{"for": ["H"], "about": "Plane-wave PAW DFT on slabs in the DFT code, with no zero-point terms. A learned potential proposed the structures, r²SCAN+rVV10 converged them, and any other method is a single point on those. This sort of step missed our check against measurements. Against 6 measured barriers to the desorption of H₂ from Si, Ge and diamond, and of HCl and HBr from Ge, with zero-point terms added and the lowest of our mechanisms for each, r²SCAN+rVV10 was off by 0.33 eV on average (15% of their mean size), and too high in 4. On the same structures the error was 0.34 eV (15%) in HSE06-D3(BJ), 0.43 eV (19%) in rev-vdW-DF2, 0.49 eV (21%) in RPBE. Of 8 differences over 0.3 eV between those cases, r²SCAN+rVV10 had the right sign in 8, and was off by 0.63 eV (39%) on average. Most of the references rest on desorption peaks with an assumed prefactor, and are uncertain by about 15%. The largest misses, on diamond, are each for one mechanism. RPBE has no dispersion term, so can put a state that dispersion binds, as it does a large adsorbed molecule, far too high. The methods' agreement is therefore also counted without it. A value “on a cluster” is a hybrid's on the slab, corrected to the named method on a cluster that is cut from it, and so isn't independent of that hybrid's."}, {"for": ["none"], "about": "Plane-wave PAW DFT on slabs in the DFT code, with no zero-point terms. A learned potential proposed the structures, r²SCAN+rVV10 converged them, and any other method is a single point on those. This sort of step missed our check against measurements. Against 6 measured barriers to the desorption of H₂ from Si, Ge and diamond, and of HCl and HBr from Ge, with zero-point terms added and the lowest of our mechanisms for each, r²SCAN+rVV10 was off by 0.33 eV on average (15% of their mean size), and too high in 4. On the same structures the error was 0.34 eV (15%) in HSE06-D3(BJ), 0.43 eV (19%) in rev-vdW-DF2, 0.49 eV (21%) in RPBE. Of 8 differences over 0.3 eV between those cases, r²SCAN+rVV10 had the right sign in 8, and was off by 0.63 eV (39%) on average. Most of the references rest on desorption peaks with an assumed prefactor, and are uncertain by about 15%. The largest misses, on diamond, are each for one mechanism. RPBE has no dispersion term, so can put a state that dispersion binds, as it does a large adsorbed molecule, far too high. The methods' agreement is therefore also counted without it."}], "members": [{"member": "H", "r²SCAN+rVV10": 2.17, "CCSD(T) on a cluster": 2.23, "HSE06-D3(BJ)": 2.14, "rev-vdW-DF2": 1.86, "RPBE": 1.73, "ωB97M-V": 2.33}, {"member": "none", "r²SCAN+rVV10": 2.0, "HSE06-D3(BJ)": 1.94, "rev-vdW-DF2": 1.68, "RPBE": 1.53}], "agreement": {"margin": 0.03, "all methods but CCSD(T) on a cluster and RPBE": {"on_each_member's_sign": {"agree": 2, "disagree": 0}, "on_each_pair's_order": {"agree": 1, "disagree": 0}}, "all methods": {"on_each_member's_sign": {"agree": 2, "disagree": 0}, "on_each_pair's_order": {"agree": 1, "disagree": 0}}, "HSE06-D3(BJ) against r²SCAN+rVV10": {"on_each_member's_sign": {"agree": 2, "disagree": 0}, "on_each_pair's_order": {"agree": 1, "disagree": 0}, "mean_difference": -0.045, "mean_absolute_difference_as_percent_of_the_mean_size": 2.2, "mean_absolute_difference_in_changes_between_members_as_percent_of_their_mean_size": 17.6}, "rev-vdW-DF2 against r²SCAN+rVV10": {"on_each_member's_sign": {"agree": 2, "disagree": 0}, "on_each_pair's_order": {"agree": 1, "disagree": 0}, "mean_difference": -0.315, "mean_absolute_difference_as_percent_of_the_mean_size": 15.1, "mean_absolute_difference_in_changes_between_members_as_percent_of_their_mean_size": 5.9}, "RPBE against r²SCAN+rVV10": {"on_each_member's_sign": {"agree": 2, "disagree": 0}, "on_each_pair's_order": {"agree": 1, "disagree": 0}, "mean_difference": -0.455, "mean_absolute_difference_as_percent_of_the_mean_size": 21.8, "mean_absolute_difference_in_changes_between_members_as_percent_of_their_mean_size": 17.6}}}]}